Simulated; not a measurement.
{"formula": "VPd6Sn", "space_group": "P4/mmm", "property": "Bader charges", "method": {"name": "r²SCAN, with Bader's analysis of the density", "program": "our DFT code", "known_error": "In our tests on over 100 crystals, our DFT code's and VASP's mean charges of an element differed by 0.01 e in the median, and by about 0.3 e at most, in perchlorates, where our DFT code's match a calculation with all the electrons."}, "notes": ["Sites are numbered by element in the order of the structure's list, and are given only where an element's atoms differ by 0.05 e or more.", "A Bader charge is not an oxidation state: in a salt it's usually smaller, and in an alloy it also counts how the atoms share the space.", "Our own script averages the atoms' charges, and gives any maximum of the density on a bond between two like atoms of a non-metal or metalloid to those atoms.", "Electrons between the atoms, as in an electride, count as an atom's unless the density has a maximum there.", "The values leave out spin–orbit coupling.", "The remaining notes are on the crystal's structure and ground state.", "r²SCAN can give a metal moments that are too large, or that the real one lacks, and can choose the wrong order."], "structure": {"cell": {"a": 3.943, "c": 7.871}, "sites": [["V", "1a", 0, 0, 0], ["Pd", "1c", 0.5, 0.5, 0], ["Pd", "1d", 0.5, 0.5, 0.5], ["Pd", "4i", 0, 0.5, 0.2408], ["Sn", "1b", 0, 0, 0.5]], "relaxed_in": "r²SCAN", "starting_structure": "a calculated one from the Alexandria database"}, "values": {"mean_charges_e": {"V": 1.29, "Pd": -0.36, "Sn": 0.86}, "charges_of_unlike_sites_e": {"Pd1": -0.37, "Pd2": -0.32, "Pd3": -0.36}, "mean_basin_volumes_Å3": {"V": 10.2, "Pd": 16.1, "Sn": 15.4}}, "ground_state": {"method": "r²SCAN", "program": "our DFT code", "energy_above_hull_meV_per_atom": 3, "magnetic_order": "antiferromagnetic"}, "run_times": {"this_property": ["Our DFT code, r²SCAN single point with Bader charges (16 atoms, 392 k-points, spin-polarised): 71 s on 16 vCPUs (AMD EPYC)."]}}